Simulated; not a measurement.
{"formula": "CaCdSn2Se4", "space_group": "P2/m", "property": "point defect", "of": {"defect": "Sb on Sn's site", "site": ["Sn", "1g", 0.5, 0, 0.5]}, "method": {"name": "HSE06 supercell at one k-point, with the atoms held where r²SCAN+rVV10 left them after a search in PBEsol, and corrected for its size", "program": "VASP 6.6.1, with our DFT code for the band gap and the permittivities, and pydefect 0.10.1 for the correction", "known_error": "Twenty donors' levels were 0.13 eV from measured ones on average, but the eight deeper than 0.1 eV were 0.3 off and the worst 1.2; those tests had no host whose gap r²SCAN closes."}, "notes": ["A shallow level's depth isn't the hybrid's own, since the model takes its mass and permittivity from the study in r²SCAN.", "The values leave out spin–orbit coupling."], "caution": "Some of these results are doubtful; see the notes after them.", "structure": {"cell": {"a": 7.232, "b": 4.174, "c": 7.271, "beta": 109.65}, "sites": [["Ca", "1a", 0, 0, 0], ["Cd", "1e", 0.5, 0.5, 0], ["Sn", "1f", 0, 0.5, 0.5], ["Sn", "1g", 0.5, 0, 0.5], ["Se", "2m", 0.2599, 0, 0.764], ["Se", "2n", 0.2494, 0.5, 0.2411]], "relaxed_in": "r²SCAN+rVV10", "starting_structure": "a calculated one from the Alexandria database"}, "values": {"host_band_gap_eV": 0.27, "stable_charges": [1, 0], "transition_levels": [{"charges": "+1/0", "above_valence_band_eV": 0.27, "below_conduction_band_eV": 0.0, "kind": "shallow donor"}]}, "ground_state": {"method": "r²SCAN+rVV10", "program": "our DFT code", "energy_above_hull_meV_per_atom": 81, "magnetic_order": "none"}, "notes_on_the_results": {"notes": ["Charges from +1 to −1 were calculated, in a supercell of 48 atoms whose images lie 11.0 Å apart. There, at one mean-value k-point, away from Γ, VASP relaxed twelve defect structures with PBEsol, and then, with r²SCAN+rVV10, the best at each charge that the defect held. A relaxation stops, often at its first step in the second functional, once it is predicted to gain under 4 meV more in the first or 8 meV in the second, and that gain is counted. One that runs out of steps may have up to 50 meV left. The size correction (after Kumagai and Oba) uses a static permittivity of 91 to 124 by axis, from our DFT code's perturbation theory with r²SCAN. That functional gives this crystal next to no gap, so the permittivity is a rough one, from a coarse k-mesh that avoids the points of high symmetry, and with the response to a field in HSE06. Of two sites it is on the one that is lowest at a charge of +1, by 0.05 eV in PBEsol. Its other charges were started only there, and on another site its levels may differ.", "VASP then ran HSE06 on two of the defect's structures and on the perfect cell, with the atoms held. Those are the states that were stable in r²SCAN or might become so, and the hybrid hasn't tested any other charge. The valence-band top is the perfect cell's highest level, moved by r²SCAN's step from its k-point to the true top, and the gap of 0.3 eV is HSE06's by our DFT code.", "As the Fermi level rises through the gap, the defect's charge goes from +1 to 0. (+1/0) is shallow: no deeper state of its electron was found, and a hydrogen-like model with a calculated band mass of 0.19 free-electron masses binds it by under 0.01 eV. No negative state was found to be stable in the gap.", "Counting from the valence-band top, the study from r²SCAN+rVV10's energies, in the same gap, has (+1/0) shallow, under 0.01 eV from the conduction-band bottom by a hydrogen-like model.", "At a charge of +1, it has 6 Se at 2.89 Å, where Sn had 6 Se at 2.98 Å.", "With so narrow a gap in r²SCAN the bands are far from parabolic, so the band mass is rough, and so is a shallow level's depth. Only the nearest neighbours are listed, so longer bonds may be left out.", "In r²SCAN+rVV10 the crystal's bands meet or nearly do, so its step to the valence-band top is rough.", "The remaining notes are on the crystal's structure and ground state.", "The ground state's bands, in r²SCAN+rVV10, touch or overlap only slightly, and that functional can close a real gap."]}, "run_times": {"this_property": ["Our DFT code, r²SCAN single point, 2 runs (8 atoms): 12 s (48 k-points) and 30 s (200 k-points) on 4 vCPUs (Intel Xeon).", "Our DFT code, r²SCAN single point with band energies, 2 runs (8 atoms, 120 k-points): 12 s (bands at 193 k-points) and 49 s (bands at 951 k-points) on 16 vCPUs.", "Our DFT code, r²SCAN single point with band energies, 2 runs (8 atoms): 22 s (120 k-points, bands at 10 k-points) and 24 s (96 k-points, bands at 4 k-points) on 4 vCPUs (Intel Xeon).", "Our DFT code, HSE06 single point with band energies, 2 runs (8 atoms, 80 k-points): 1.9 min (bands at 2 k-points) and 3.8 min (bands at 5 k-points) on 16 vCPUs.", "Our DFT code, r²SCAN DFPT permittivity and Born charges with their ground state (8 atoms, 48 k-points): 2.9 min on 16 vCPUs (Intel Xeon).", "Our DFT code, HSE06 DFPT permittivity and Born charges with their ground state (8 atoms, 48 k-points): 14 min on 32 vCPUs (Intel Xeon).", "Our DFT code, r²SCAN DFPT Γ-point phonons with their ground state (8 atoms, 48 k-points): 8.3 min on 16 vCPUs (Intel Xeon).", "pydefect, finite-size charge corrections, 13 runs: 2 to 3 s each on 4 vCPUs, summing to 32 s.", "Its runs, timed or not, include those on the perfect crystal, and the semilocal search for the defect's structures."]}}